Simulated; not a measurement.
{"formula": "C6Br2F4", "space_group": "P2_1/c", "property": "electric field gradients and quadrupole couplings", "method": {"name": "r²SCAN+rVV10", "program": "dft", "known_error": "In our tests on 74 crystals, 83 quadrupole couplings of various elements lay typically 10% from the measured ones, and within 25% four times in five, though small ones can be far off."}, "notes": ["The gradients are for atoms at rest. Vzz is the tensor's principal value of largest size. A coupling is the size of eQVzz/h, for the isotope's tabulated quadrupole moment Q (Stone, IAEA, INDC(NDS)-0833, 2021). A site's number counts its element's sites in the structure's order.", "The remaining notes are on the crystal's structure and ground state.", "In a crystal of molecules, the gap in r²SCAN+rVV10 was typically 35 to 45% narrower than by G₀W₀ in our tests."], "structure": {"cell": {"a": 6.028, "b": 24.15, "c": 5.006, "beta": 94.79}, "sites": [["C", "4e", 0.0173, 0.1794, 0.1779], ["C", "4e", 0.0623, 0.1071, 0.8586], ["C", "4e", 0.1378, 0.5834, 0.582], ["C", "4e", 0.1394, 0.1551, 0.9869], ["C", "4e", 0.1844, 0.657, 0.2613], ["C", "4e", 0.2592, 0.6089, 0.3922], ["Br", "4e", 0.2462, 0.5201, 0.7633], ["Br", "4e", 0.3523, 0.692, 0.0126], ["F", "4e", 0.0966, 0.2248, 0.3012], ["F", "4e", 0.1823, 0.085, 0.6748], ["F", "4e", 0.3288, 0.1782, 0.9246], ["F", "4e", 0.4532, 0.5872, 0.3379]], "relaxed_in": "r²SCAN+rVV10", "starting_structure": "a measured one from the Crystallography Open Database"}, "values": {"sites": {"C1": {"Vzz_1e21_V_per_m2": 3.79, "asymmetry": 0.66}, "C2": {"Vzz_1e21_V_per_m2": 3.83, "asymmetry": 0.63}, "C3": {"Vzz_1e21_V_per_m2": 2.59, "asymmetry": 0.42}, "C4": {"Vzz_1e21_V_per_m2": 4.24, "asymmetry": 0.38}, "C5": {"Vzz_1e21_V_per_m2": 2.63, "asymmetry": 0.42}, "C6": {"Vzz_1e21_V_per_m2": 3.67, "asymmetry": 0.66}, "Br1": {"Vzz_1e21_V_per_m2": 85.1, "asymmetry": 0.12, "Vzz_axis": "towards a neighbouring C", "isotope": "79Br", "quadrupole_coupling_size_MHz": 635, "highest_NQR_line_MHz": 319}, "Br2": {"Vzz_1e21_V_per_m2": 85.0, "asymmetry": 0.1, "Vzz_axis": "towards a neighbouring C", "isotope": "79Br", "quadrupole_coupling_size_MHz": 634, "highest_NQR_line_MHz": 318}, "F1": {"Vzz_1e21_V_per_m2": 28.8, "asymmetry": 0.16}, "F2": {"Vzz_1e21_V_per_m2": 28.8, "asymmetry": 0.17}, "F3": {"Vzz_1e21_V_per_m2": 29.3, "asymmetry": 0.12}, "F4": {"Vzz_1e21_V_per_m2": 28.6, "asymmetry": 0.17}}}, "ground_state": {"method": "r²SCAN+rVV10", "program": "dft", "energy_above_hull_meV_per_atom": 286, "magnetic_order": "none"}, "notes_on_the_results": {"notes": ["By Löwdin's projections, Br1's p orbital along the axis of Vzz holds 1.13 electrons, and the two across it 1.94 each on average; Br2's p orbital along the axis of Vzz holds 1.13 electrons, and the two across it 1.94 each on average. These counts move charge from anions to cations, so they compare only between sites with like neighbours, and to about 0.03 electron. In our tests such counts followed large changes of a gradient, but not always those of about 10%."]}, "run_times": {"this_property": ["r²SCAN+rVV10 single point with electric field gradients (48 atoms, 56 k-points): 30 s on 16 vCPUs (Intel Xeon).", "r²SCAN+rVV10 single point (48 atoms, 56 k-points): 40 s on 16 vCPUs (Intel Xeon).", "Together these used 19 vCPU-minutes."]}}